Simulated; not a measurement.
{"formula": "TiB", "space_group": "Pnma", "property": "lattice thermal conductivity", "of": {"temperature_K": 600}, "method": {"name": "the phonons' Boltzmann equation with three-phonon, four-phonon and isotope scattering but none by electrons, and wave-like tunnelling between branches, on forces from r²SCAN", "program": "The DFT code, phono3py 4.13 and FourPhonon 1.3, with our own scripts for the force constants", "known_error": "In our test on six metals, against the lattice's part in published calculations that have the electrons' scattering, three came within 15% and three were about 2 to 4 times too high, and four carbides and nitrides that we checked for their high values were 4 to 9 times too high."}, "notes": ["The conductivity is a mean over directions, for the perfect lattice as it is at 0 K, whether or not that survives to this temperature.", "The force constants were fitted to the forces in 140 randomly displaced supercells, without the long-range forces of Born charges, which need a gap.", "In r²SCAN the crystal has no gap, or one of under 0.1 eV. Heat that electrons carry, which is most of a good metal's, is left out, and so is their scattering of phonons. In our test, InAs, InSb and black phosphorus, whose calculated gaps are under 0.1 eV, came within 13% of their measured conductivities. Cu, TiC and θ-TaN came within 15% of the lattice's part in published calculations that have that scattering, but W was 4 times as high. Al was about 2 to 3.5 times as high as published even without it.", "The strongest bonds set the cubic forces' share, which says little of a loosely held atom.", "The carriers' medians are weighted by the heat that each mode carries, and that of the free path needn't be the product of the other two. These medians follow whichever modes still carry the heat, so more scattering can raise them.", "Branches are counted from the lowest at each wavevector.", "The phonons' mesh has 1,155 wavevectors, and a listed mode's share of the heat is that of all its equivalent wavevectors together. The modes nearest Γ also stand for the longer waves that the mesh misses, so their shares, and those of the lowest frequencies, depend on the mesh.", "Tunnelling between branches is in the conductivity, and is left out of the shares of the heat and of the medians. Tunnelling isn't calculated again for any figure in grains, with one isotope or without four-phonon scattering.", "The grains' walls are taken to scatter every phonon.", "The heat capacity and the diffusivity too are the vibrations' alone.", "The supercells' electrons are smeared by 0.2 eV, which weakens any anomaly that comes from the Fermi surface.", "Wavevectors q are in the reciprocal axes of the conventional cell."], "caution": "Some of these results are doubtful; see the notes after them.", "structure": {"cell": {"a": 6.102, "b": 3.048, "c": 4.558}, "sites": [["Ti", "4c", 0.1776, 0.25, 0.1226], ["B", "4c", 0.03, 0.25, 0.5995]], "relaxed_in": "r²SCAN", "starting_structure": "a measured one from the Crystallography Open Database"}, "values": {"conductivity_W_per_m_K": 32, "conductivity_by_axis_W_per_m_K": {"a": 32, "b": 37, "c": 27}, "isotopically_pure_conductivity_W_per_m_K": 34, "conductivity_in_100_nm_grains_W_per_m_K": 17, "lattice_thermal_diffusivity_mm2_per_s": 9.1, "isochoric_heat_capacity_MJ_per_m3_K": 3.54, "heat_carriers": {"median_free_path_nm": 95, "median_speed_km_per_s": 5.8, "median_lifetime_ps": 15, "percent_of_heat_capacity_that_carries_half_the_heat": 1.0}, "frequency_below_which_heat_is_carried_cm-1": {"50%": 150, "90%": 235}, "percent_of_heat_by_frequency_cm-1": {"0 to 100": 15, "100 to 150": 34, "150 to 200": 30, "200 to 250": 13, "250 to 300": 4, "over 300": 3}, "percent_of_heat_by_branch": {"1": 31, "2": 23, "3": 33, "4": 4, "5": 3, "6": 1, "7 to 24": 5}, "modes_that_carry_the_most_heat": [{"branch": 3, "at": "q = (0, 1/15, 1/11)", "equivalent_wavevectors": 4, "frequency_cm-1": 101, "speed_km_per_s": 9.8, "lifetime_ps": 36, "percent_of_heat": 2.8}, {"branch": 3, "at": "q = (1/7, 0, 1/11)", "equivalent_wavevectors": 4, "frequency_cm-1": 100, "speed_km_per_s": 9.4, "lifetime_ps": 34, "percent_of_heat": 2.5}, {"branch": 3, "at": "q = (1/7, 1/15, 1/11)", "equivalent_wavevectors": 8, "frequency_cm-1": 128, "speed_km_per_s": 9.5, "lifetime_ps": 15, "percent_of_heat": 2.0}, {"branch": 3, "at": "q = (1/7, 1/15, 0)", "equivalent_wavevectors": 4, "frequency_cm-1": 113, "speed_km_per_s": 10, "lifetime_ps": 23, "percent_of_heat": 2.0}, {"branch": 3, "at": "q = (0, 1/15, 0)", "equivalent_wavevectors": 2, "frequency_cm-1": 80, "speed_km_per_s": 10, "lifetime_ps": 32, "percent_of_heat": 1.7}, {"branch": 3, "at": "q = (0, 2/15, 1/11)", "equivalent_wavevectors": 4, "frequency_cm-1": 162, "speed_km_per_s": 8.6, "lifetime_ps": 34, "percent_of_heat": 1.6}, {"branch": 3, "at": "q = (0, 2/15, 0)", "equivalent_wavevectors": 2, "frequency_cm-1": 151, "speed_km_per_s": 9.0, "lifetime_ps": 57, "percent_of_heat": 1.6}, {"branch": 3, "at": "q = (2/7, 0, 1/11)", "equivalent_wavevectors": 4, "frequency_cm-1": 159, "speed_km_per_s": 8.3, "lifetime_ps": 34, "percent_of_heat": 1.5}], "heat_capacity_weighted_anharmonic_linewidth_percent_of_frequency": 0.9, "cubic_forces_at_classical_thermal_displacements_percent_of_harmonic": 17, "four_phonon_percent_of_heat_carrying_phonons_scattering": 3, "tunnelling_percent_of_conductivity": 1}, "ground_state": {"method": "r²SCAN", "program": "dft", "energy_above_hull_meV_per_atom": 0, "magnetic_order": "none"}, "notes_on_the_results": {"notes": ["Its phonons live so long that scattering by electrons, which is left out, may well dominate. So the conductivity may be several times too high, and fall too fast with temperature.", "The conductivity would be 4% higher without four-phonon scattering, and 1% higher in the relaxation-time approximation.", "Our own correction for the longest sound waves, which phono3py's mesh samples poorly, gives 10% of the conductivity.", "A separate calculation of its harmonic spectrum, by frozen waves, found no imaginary mode at its own wavevectors."]}, "run_times": {"this_property": ["Drawing of randomly displaced supercells: 2 s on 4 vCPUs (AMD EPYC).", "r²SCAN single point, 144 runs: from 6 s (24 atoms, 72 k-points) to 79 s (40 atoms, 144 k-points) on 16 vCPUs, summing to 51 min.", "phono3py and FourPhonon, phonon Boltzmann transport with three-phonon scattering and randomly sampled four-phonon processes, after a fit of force constants to given forces (8 atoms, 1,155 three-phonon q-points): 2.2 min on 16 vCPUs (AMD EPYC).", "Together these used 14 vCPU-hours."]}}